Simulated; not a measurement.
{"formula": "Rb4Mg3H10", "space_group": "Cmce", "property": "point defect", "of": {"defect": "interstitial Mg"}, "method": {"name": "DD-RSH-CAM supercell at one k-point, with the atoms held where r²SCAN left them after a search in PBEsol, and corrected for its size", "program": "VASP 6.6.1, with our DFT code for the band gap and the permittivities, and pydefect 0.10.1 for the correction"}, "notes": ["Charges from +2 to −2 were calculated, in a supercell of 102 atoms whose images lie 11.4 Å apart. There, at one mean-value k-point, away from Γ, VASP relaxed eleven defect structures with PBEsol, and then, with r²SCAN, the best at each charge that the defect held. A relaxation stops, often at its first step in the second functional, once it is predicted to gain under 4 meV more in the first or 8 meV in the second, and that gain is counted. One that runs out of steps may have up to 50 meV left. The size correction (after Kumagai and Oba) uses a static permittivity of 6.8 to 10.8 by axis.", "Only its likeliest places were calculated, so a lower one may have been missed. Only the nearest neighbours are listed, so longer bonds may be left out.", "The remaining notes are on the crystal's structure and ground state.", "The gap in r²SCAN is typically 20 to 30% too narrow, by our tests."], "caution": "Some of these results are doubtful; see the notes after them.", "values": {"host_band_gap_eV": 6.06, "stable_charges": [2, 1, 0], "further_charges_may_be_stable": true, "transition_levels": [{"charges": "+2/+1", "above_valence_band_eV": 4.0, "below_conduction_band_eV": 2.06}, {"charges": "+1/0", "above_valence_band_eV": 4.02, "below_conduction_band_eV": 2.04}]}, "structure": {"cell": {"a": 6.004, "b": 14.091, "c": 13.393}, "sites": [["Rb", "8f", 0, 0.04, 0.3611], ["Rb", "8f", 0, 0.243, 0.1042], ["Mg", "4a", 0, 0, 0], ["Mg", "8f", 0, 0.1239, 0.844], ["H", "8e", 0.25, 0.3856, 0.25], ["H", "8f", 0, 0.0252, 0.1447], ["H", "8f", 0, 0.2426, 0.3554], ["H", "16g", 0.2135, 0.0988, 0.9616]], "relaxed_in": "r²SCAN", "starting_structure": "a calculated one from the Materials Project"}, "ground_state": {"method": "r²SCAN", "program": "our DFT code", "energy_above_hull_meV_per_atom": 0, "magnetic_order": "none"}, "notes_on_the_results": {"notes": ["VASP then ran DD-RSH-CAM on five of the defect's structures and on the perfect cell, with the atoms held. Those are the states that were stable in r²SCAN or might become so, and the hybrid hasn't tested any other charge. The valence-band top is the perfect cell's highest level, moved by r²SCAN's step from its k-point to the true top, and the gap of 6.1 eV is DD-RSH-CAM's by our DFT code. DD-RSH-CAM's share of exact exchange falls from 100% at short range to 34% at long range, which is the inverse of the crystal's electronic permittivity, and is half way between at 0.4 Å.", "The study in r²SCAN has these doubts. A charge more negative than 0 would be unusual for this defect, and isn't counted. Whether a charge more negative than 0 is stable isn't known, since that turns on an energy that this method can't give. The hybrid ran only on its structures, so a level beside a charge of −1 isn't settled here either.", "As the Fermi level rises through the gap, the defect's charge seems to go from +2 to +1, then 0, then −1. (+2/+1) lies 4.00 eV above the valence-band top and 2.06 eV below the conduction-band bottom. (+1/0) lies 4.02 eV above the valence-band top and 2.04 eV below the conduction-band bottom. (0/−1) isn't settled, and came out 5.22 eV above the valence-band top and 0.84 eV below the conduction-band bottom.", "Counting from the valence-band top, the study from r²SCAN's energies, in HSE06's gap of 4.5 eV, has (+2/+1) at 3.00 eV; (+1/0) at 3.04 eV; (0/−1) at 4.08 eV. That puts (+2/+1) 1.46 eV, (+1/0) 1.43 eV and (0/−1) 0.38 eV below HSE06's conduction-band bottom. Not all of that study's levels are settled.", "At a charge of +2, it has 4 H at 1.86 to 1.91 Å, and 2 H atoms have moved 1.0 Å towards it. At a charge of +1, with one unpaired electron and 38% of the atoms' spin on one Mg, it has 3 H at 1.96 Å. At a charge of 0, it has 3 H at 2.12 to 2.41 Å. At a charge of −1, with one unpaired electron and 57% of the atoms' spin on two Rb, it has 3 H at 2.13 to 2.56 Å, and 2 Rb atoms have moved 0.7 to 0.8 Å away from it.", "At a charge of −1 the defect has more electrons than its kind usually holds. The extra electrons may be trapped on the host's atoms beside it, and no run shows whether they would be lower if trapped far away.", "The charge +1 is stable by only 0.01 eV, which is within this method's error, so it may not be stable at all."], "on_the_method": {"known_error": "This sort of defect wasn't checked systematically, but donors' levels deeper than 0.1 eV were 0.4 eV from measured ones on average, and anion vacancies' 0.2 eV."}}, "run_times": {"this_property": ["Our DFT code, r²SCAN DFPT permittivity and Born charges with their ground state (34 atoms, 16 k-points, further k-points of its own for the field's response): 23 s on 16 vCPUs (AMD EPYC).", "Our DFT code, RPA@r²SCAN dielectric matrix at one q-point with its ground state (34 atoms, 3 k-points, 2,363 empty bands, 100 eV screening cutoff): 3.0 min on 16 vCPUs (Intel Xeon).", "Our DFT code, DD-RSH-CAM single point (34 atoms, 12 k-points): 92 s on 16 vCPUs (Intel Xeon).", "Our DFT code, DD-RSH-CAM's screened stand-in single point with band energies (34 atoms, 12 k-points, bands at 4 k-points): 3.7 min on 16 vCPUs (Intel Xeon).", "Our DFT code, r²SCAN single point (34 atoms, 16 k-points): 17 s on 4 vCPUs (Intel Xeon).", "Our DFT code, HSE06 single point with band energies (34 atoms, 12 k-points, bands at 4 k-points): 3.0 min on 16 vCPUs (Intel Xeon).", "Our DFT code, r²SCAN single point with band energies (34 atoms, 40 k-points, bands at 4 k-points): 16 s on 16 vCPUs (Intel Xeon).", "Our DFT code, r²SCAN DFPT Γ-point phonons, permittivity and Born charges with their ground state (34 atoms, 16 k-points, further k-points of its own for the field's response): 1.7 min on 16 vCPUs (Intel Xeon).", "pydefect, finite-size charge corrections, 17 runs: 2 to 4 s each on 4 vCPUs (AMD EPYC), summing to 51 s.", "Its runs, timed or not, include those on the perfect crystal, and the semilocal search for the defect's structures."]}}